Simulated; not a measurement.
{"formula": "Fe2Ni5Rh4", "space_group": "C2/m", "property": "orbital make-up of the electronic states", "method": {"name": "r²SCAN, with Löwdin's projections of the states", "program": "our DFT code", "known_error": "In our tests on 61 crystals, our DFT code and VASP agreed within 0.05 eV on a centre and 1 point on a share nine times in ten, but another choice of orbitals often changes a share by 10 to 60% of itself, and typically moves a centre by 0.1 eV, or by 0.3 for an early metal's d and 0.7 for a metal's p."}, "notes": ["Our DFT code projects the states on free atoms' orbitals, made orthogonal by Löwdin's method, and our own script averages over energy, so counts and shares are approximate.", "A shell's centre is the mean energy of the middle 80% of its filled states, over all its element's atoms, and its marks are the means around their 10% and 90% points. Its count includes its share of the bonds, so a formally empty shell has one too.", "Energies are from the Fermi level, and states are counted down to −12 eV. A shell may have gaps between its marks, so its centre is a mean and needn't be a level. Weight in a distant band can pull a mark far out, and the centre too.", "Densities of states are of both spins, and are converged to about 5%, except beside narrow peaks and in dips. Those at the Fermi level are averaged over about 0.1 eV, so beside a steep edge they take in its tail.", "The rest of the states lies in shells that aren't named, such as most elements' outer s, or in no orbital, as between the atoms. Most metals' empty p shells aren't projected on, so their neighbours' counts and shares take in part of that weight.", "The remaining notes are on the crystal's structure and ground state.", "r²SCAN puts the magnetic metals Cr, Fe and Co too low in energy beside many of their compounds, so one that has been made can seem unstable, most of all where that element is among its competing phases.", "r²SCAN can give a metal moments that are too large, or that the real one lacks, and can choose the wrong order."], "caution": "The crystal's structure or ground state is in some doubt; see the notes after the results.", "structure": {"cell": {"a": 13.235, "b": 3.64, "c": 5.767, "beta": 104.73}, "sites": [["Fe", "4i", 0.0967, 0, 0.4515], ["Ni", "2a", 0, 0, 0], ["Ni", "4i", 0.2708, 0, 0.3667], ["Ni", "4i", 0.3609, 0, 0.8082], ["Rh", "4i", 0.1821, 0, 0.9091], ["Rh", "4i", 0.4582, 0, 0.2676]], "relaxed_in": "r²SCAN", "starting_structure": "a calculated one from the Alexandria database"}, "values": {"filled_shells": {"Fe 3d": {"electrons_per_atom": 6.5, "centre_eV": -3.47, "lower_mark_eV": -5.3, "upper_mark_eV": -1.1}, "Ni 3d": {"electrons_per_atom": 8.8, "centre_eV": -2.25, "lower_mark_eV": -4.3, "upper_mark_eV": -0.8}, "Rh 4d": {"electrons_per_atom": 8.3, "centre_eV": -2.99, "lower_mark_eV": -5.3, "upper_mark_eV": -0.6}}, "states_at_the_fermi_level_per_eV_per_atom": 0.83, "mean_states_per_eV_per_atom_in_ranges_from_the_fermi_level": {"−1.5 to 0 eV": 1.51, "−0.3 to 0 eV": 0.87, "0 to 0.3 eV": 0.86, "0 to 1.5 eV": 0.85}, "shares_at_the_fermi_level_percent": {"Ni 3d": 43, "Rh 4d": 36, "Fe 3d": 11, "the rest": 9}, "states_at_the_fermi_level_per_eV_per_atom_of_its_element": {"Fe 3d": 0.52, "Ni 3d": 0.79, "Rh 4d": 0.82}}, "ground_state": {"method": "r²SCAN", "program": "our DFT code", "energy_above_hull_meV_per_atom": 57, "magnetic_order": "ferromagnetic"}, "notes_on_the_results": {"notes": ["Within 1.5 eV of the Fermi level the density of states, per eV and atom and averaged over about 0.1 eV, is highest (2.16) at −1.45 eV. Within 1.5 eV of the Fermi level it is lowest (0.72) at +1.10 eV.", "The remaining notes are on the crystal's structure and ground state.", "The ground state leaves out spin–orbit coupling, which is strong on Rh, and can change or remove the moments, and with them the order and any gap."]}, "run_times": {"this_property": ["Our DFT code, r²SCAN single point with density of states (11 atoms, 700 k-points, 4,332-point k-mesh for the density of states, spin-polarised): 2.6 min on 16 vCPUs (AMD EPYC)."]}}